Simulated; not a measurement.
{"formula": "C15H10CdO6", "space_group": "P2/c", "property": "orbital make-up of the electronic states", "method": {"name": "r²SCAN+rVV10, with Löwdin's projections of the states", "program": "our DFT code", "known_error": "In our tests on 61 crystals, our DFT code and VASP agreed within 0.05 eV on a centre and 1 point on a share nine times in ten, but another choice of orbitals often changes a share by 10 to 60% of itself, and typically moves a centre by 0.1 eV, or by 0.3 for an early metal's d and 0.7 for a metal's p."}, "notes": ["Our DFT code projects the states on free atoms' orbitals, made orthogonal by Löwdin's method, and our own script averages over energy, so counts and shares are approximate.", "A shell's centre is the mean energy of the middle 80% of its filled states, over all its element's atoms, and its marks are the means around their 10% and 90% points. Its count includes its share of the bonds, so a formally empty shell has one too.", "What a shell has below the lowest energy that is counted, as in the 2s bands of N, O and F, is left out, so its count can be short.", "In our tests against measurement (in arXiv:1505.05245 and arXiv:2007.11150), r²SCAN put the d states of Zn and Cd 1.6 to 3.2 eV too high.", "Energies are from the valence-band top, and states are counted down to −12 eV, or −17 for Cd 4d. A shell may have gaps between its marks, so its centre is a mean and needn't be a level. Weight in a distant band can pull a mark far out, and the centre too.", "The shares of the highest filled and the lowest empty state are means over any states that are degenerate with them. Those within 0.3 eV can differ, since a flatter band nearby can outweigh that state.", "The rest of the states lies in shells that aren't named, such as most elements' outer s, or in no orbital, as between the atoms. Most metals' empty p shells aren't projected on, so their neighbours' counts and shares take in part of that weight.", "The remaining notes are on the crystal's structure and ground state.", "The gap in r²SCAN+rVV10 is typically 20 to 30% too narrow, by our tests."], "values": {"filled_shells": {"Cd 4d": {"electrons_per_atom": 10.0, "centre_eV": -6.58, "lower_mark_eV": -7.5, "upper_mark_eV": -4.7}, "H 1s": {"electrons_per_atom": 0.6, "centre_eV": -5.61, "lower_mark_eV": -9.3, "upper_mark_eV": -2.5}, "C 2p": {"electrons_per_atom": 2.7, "centre_eV": -4.6, "lower_mark_eV": -9.4, "upper_mark_eV": -0.8}, "O 2p": {"electrons_per_atom": 4.8, "centre_eV": -3.5, "lower_mark_eV": -7.5, "upper_mark_eV": -0.7}}, "shares_within_0.3_eV_of_the_valence_band_top_percent": {"O 2p": 54, "C 2p": 42, "H 1s": 1, "the rest": 3}, "shares_within_0.3_eV_of_the_conduction_band_bottom_percent": {"C 2p": 70, "O 2p": 26, "the rest": 4}, "shares_of_the_highest_filled_state_percent": {"C 2p": 83, "O 2p": 16, "the rest": 1}, "shares_of_the_lowest_empty_state_percent": {"C 2p": 66, "O 2p": 29, "H 1s": 1, "the rest": 4}}, "structure": {"cell": {"a": 14.846, "b": 6.316, "c": 6.712, "beta": 102.76}, "sites": [["Cd", "2e", 0, 0.1551, 0.25], ["H", "4g", 0.0382, 0.3981, 0.8491], ["H", "4g", 0.1816, 0.4571, 0.1354], ["H", "4g", 0.3149, 0.1041, 0.4844], ["H", "4g", 0.3344, 0.3708, 0.7495], ["H", "4g", 0.4662, 0.0673, 0.0954], ["C", "2f", 0.5, 0.475, 0.25], ["C", "4g", 0.1487, 0.0574, 0.9842], ["C", "4g", 0.239, 0.1649, 0.0539], ["C", "4g", 0.2442, 0.3725, 0.1276], ["C", "4g", 0.3196, 0.0559, 0.0435], ["C", "4g", 0.3294, 0.4683, 0.1925], ["C", "4g", 0.4047, 0.1526, 0.1081], ["C", "4g", 0.4108, 0.3589, 0.1856], ["O", "2e", 0, 0.5066, 0.25], ["O", "2f", 0.5, 0.6692, 0.25], ["O", "4g", 0.0735, 0.1624, 0.9694], ["O", "4g", 0.147, 0.1349, 0.435]], "relaxed_in": "r²SCAN+rVV10", "starting_structure": "a measured one from the Crystallography Open Database"}, "ground_state": {"method": "r²SCAN+rVV10", "program": "our DFT code", "energy_above_hull_meV_per_atom": 177, "magnetic_order": "none"}, "notes_on_the_results": {"notes": ["The remaining notes are on the crystal's structure and ground state.", "Its volume ends 7% smaller and its cell's c ends 6% shorter than in the measured structure from which it began. The calculation leaves out thermal and zero-point expansion."]}, "run_times": {"this_property": ["Our DFT code, r²SCAN+rVV10 single point with density of states (64 atoms, 48 k-points, 324-point k-mesh for the density of states): 99 s on 16 vCPUs (AMD EPYC)."]}}